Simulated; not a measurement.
{"formula": "In4Se3S", "space_group": "Pmn2_1", "property": "spin–orbit splittings at the band edges", "method": {"name": "r²SCAN with spin–orbit coupling", "program": "dft", "known_error": "In our tests on 11 semiconductors with no atom heavier than tellurium, r²SCAN's split-off energies were typically 5% under the measured ones (in Carrier and Wei, arXiv:cond-mat/0403409), while its gaps are usually too narrow, and its spin splittings have had only one test against measurement (Sakano et al., arXiv:1205.3005)."}, "notes": ["The bands, and so the gap, were made self-consistent with spin–orbit coupling, with no atom moved.", "Coordinates of k are in the reciprocal axes of the conventional cell."], "caution": "The crystal's structure or ground state is in some doubt; see the notes after the results.", "values": {"r²SCAN_gap_without_the_coupling_eV": 1.03, "r²SCAN_gap_with_the_coupling_eV": 1.02, "valence_top_at": "near k = (0, 0.02, 0.48)", "conduction_bottom_at": "zone-boundary point k = (0, 0.5, 0)", "valence_spin_splitting_meV": 2, "conduction_spin_splitting_meV": 0, "conduction_spin_splitting_coefficient_α_eV_Å": "under 0.05"}, "structure": {"cell": {"a": 8.014, "b": 9.807, "c": 6.536}, "sites": [["In", "2a", 0, 0.1544, 0], ["In", "2a", 0, 0.8393, 0.4687], ["In", "4b", 0.2473, 0.6284, 0.9502], ["Se", "2a", 0, 0.2225, 0.5519], ["Se", "4b", 0.2502, 0.6271, 0.5495], ["S", "2a", 0, 0.762, 0.0514]], "relaxed_in": "r²SCAN+rVV10", "starting_structure": "a calculated one from the Alexandria database"}, "ground_state": {"method": "r²SCAN+rVV10", "program": "dft", "energy_above_hull_meV_per_atom": 149, "magnetic_order": "none"}, "notes_on_the_results": {"notes": ["Without the coupling, neither edge is a threefold level that lies clear of the other bands, so no split-off energy is given.", "Spins at the valence edge: the band's two branches lie 2.0 meV apart. The edge lies 0.024 Å⁻¹ from the zone-boundary point k = (0, 0, 0.5), where time reversal makes them meet, and 1.9 meV higher than the band there. At that point the level is fourfold, or nearly, so no one linear coefficient describes it.", "Spins at the conduction edge: the band's two branches lie within 1 meV of each other. Near the zone-boundary point k = (0, 0.5, 0) they have no splitting that is linear in k, or one with a coefficient under 0.05 eV Å. The fit gives about 0.035, which is too small to be resolved here.", "The remaining notes are on the crystal's structure and ground state.", "At its size, the gap in r²SCAN+rVV10 is typically 20 to 40% too narrow, by our tests, and can be under half the real one."]}, "run_times": {"this_property": ["r²SCAN single point, 2 runs (16 atoms): 15 s (24 k-points) and 35 s (72 k-points) on 4 vCPUs (AMD EPYC).", "r²SCAN single point with band energies, 2 runs (16 atoms, 24 k-points): 21 s (bands at 37 k-points) and 25 s (bands at 57 k-points) on 16 vCPUs (AMD EPYC).", "r²SCAN+SOC single point with band energies (16 atoms, 24 k-points, with a search for the band edges over many further k-points): 2.4 min on 16 vCPUs (AMD EPYC).", "Together these used 54 vCPU-minutes."]}}